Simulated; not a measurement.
{"formula": "LiEu2IrO6", "space_group": "P2_1/c", "property": "relaxed structure and formation energy", "method": {"name": "r²SCAN", "program": "our DFT code", "known_error": "On oxides and halides in our tests, it missed measured formation enthalpies by 0.07 eV per atom and volumes by 1% on average. Its competing phases and elements may have used any of our builds. Put on one zero, their energies agreed within 0.13 meV per atom in nine of ten, but about one magnetic run in fifty ended in another state."}, "notes": ["A learned potential took the relaxation's first steps, and DFT finished it. No distortion of lower symmetry was looked for, except any that an order of spins or orbitals brings, so the crystal may be unstable against one.", "The values with spin–orbit coupling rest on a further run, with no atom moved and the spins started along c. All the others leave it out. In our tests on six compounds, our DFT code and VASP differed by 0.01 eV per atom on average in the coupling's effect on the formation energy.", "The hull is built from a list of measured and predicted phases of these elements, in the same method. Most of those were relaxed by a learned potential and then loosely by DFT, which in a few left the potential's cell as it was.", "In our tests the cohesive energies of 22 transition metals missed by 0.4 eV per atom on average, and a compound carries its elements' errors in proportion.", "A label such as O1 counts that element's sites, in the structure's order.", "The formation energy is relative to bcc Li, distorted bcc Eu (antiferromagnetic in r²SCAN), fcc Ir and O₂ molecules.", "Our list of phases has no other structure of this formula, so none was compared.", "r²SCAN can make the volume of a compound of divalent Eu 5% too small. It also binds trivalent Eu too weakly, by about 0.6 eV for each Eu atom beyond its usual error, in our test against measurement.", "The magnetic orders were compared without spin–orbit coupling, which is strong on Ir, and can change which is lowest.", "r²SCAN can give a metal moments that are too large, or that the real one lacks, and can choose the wrong order."], "caution": "Some of these results are doubtful; see the notes after them.", "structure": {"cell": {"a": 5.421, "b": 5.679, "c": 9.337, "beta": 125}, "sites": [["Li", "2a", 0, 0, 0], ["Eu", "4e", 0.2361, 0.0618, 0.748], ["Ir", "2d", 0.5, 0, 0.5], ["O", "4e", 0.1583, 0.1848, 0.4557], ["O", "4e", 0.2704, 0.7095, 0.4518], ["O", "4e", 0.3463, 0.0263, 0.2557]], "relaxed_in": "r²SCAN", "before_relaxation": {"source": "a measured one from the Crystallography Open Database", "space_group": "P2_1/c", "cell": {"a": 5.355, "b": 5.754, "c": 9.248, "beta": 124.6}, "sites": [["Li", "2a", 0, 0, 0], ["Eu", "4e", 0.2294, 0.0748, 0.7485], ["Ir", "2d", 0.5, 0, 0.5], ["O", "4e", 0.147, 0.1831, 0.4497], ["O", "4e", 0.2702, 0.7076, 0.4444], ["O", "4e", 0.3625, 0.0356, 0.2555]]}}, "values": {"formation_energy_eV_per_atom": -2.277, "energy_above_hull_meV_per_atom": 0, "cohesive_energy_eV_per_atom": 5.29, "band_gap_eV": 0.0, "states_at_fermi_level_per_eV_per_atom": 0.68, "unenhanced_sommerfeld_coefficient_mJ_per_K2_per_mol_of_atoms": 1.6, "density_g_per_cm3": 8.45, "volume_Å3_per_atom": 11.77, "magnetic_order": "ferrimagnetic", "kind_of_order_is_decided_in_this_method": true, "net_moment_μB_per_formula_unit": 10.0, "formation_energy_with_spin_orbit_eV_per_atom": -2.296, "band_gap_with_spin_orbit_eV": 0.0, "states_at_fermi_level_with_spin_orbit_per_eV_per_atom": 0.79, "dimensions_of_bonding": 3, "is_polar": false, "nearest_neighbours_Å": {"Ir–O": 1.93, "Li–O": 2.03, "Eu–O": 2.34}, "neighbours": {"Li": "6 O (2 at 2.03 and 4 at 2.13 Å) [LiO₆ octahedron]", "Eu": "8 O at 2.34 to 2.67 Å [1 more O at 3.18 Å]", "Ir": "6 O (2 at 1.93 and 4 at 1.96 Å) [IrO₆ octahedron]", "O1": "1 Ir at 1.96 Å, 1 Li at 2.13 Å and 3 Eu (1 at 2.34, 1 at 2.61 and 1 at 2.64 Å)", "O2": "1 Ir at 1.96 Å, 1 Li at 2.13 Å and 3 Eu (1 at 2.37, 1 at 2.61 and 1 at 2.67 Å)", "O3": "1 Ir at 1.93 Å, 1 Li at 2.03 Å and 2 Eu at 2.34 and 2.40 Å"}, "shortest_distances_of_other_pairs_Å": {"Li–Eu": 3.13, "Eu–Ir": 3.15, "Li–Ir": 3.82, "Eu–Eu": 3.84}, "lowest_mixture_of_other_formulas": [{"formula": "Eu6IrO12", "space_group": "R-3", "share_of_atoms": 0.475, "formation_energy_eV_per_atom": -2.709, "structure_is_by_analogy": true}, {"formula": "Eu2Ir2O7", "space_group": "Fd-3m", "share_of_atoms": 0.275, "formation_energy_eV_per_atom": -2.003, "structure_is_from": "the Materials Project"}, {"formula": "Li4IrO5", "space_group": "P-1", "share_of_atoms": 0.25, "formation_energy_eV_per_atom": -1.69, "structure_is_by_analogy": true}], "energy_above_that_mixture_meV_per_atom": -17}, "measured": ["Measured at an unlisted temperature: a = 5.355 Å, b = 5.754 Å, c = 9.248 Å and β = 124.60° (Journal of Solid State Chemistry 178, 200, 2005; COD 1535692). The relaxed volume is 0.4% larger. In the measured cell, the relaxed fractional coordinates put every atom within 0.11 Å of its measured place.", "Measured: volume 11.73 Å³/atom (diffraction)."], "notes_on_the_results": {"notes": ["The states at the Fermi level are averaged over about 0.1 eV. Its bands overlap so little that this average may be what gives it most of them, so they and the Sommerfeld coefficient are only rough.", "Through its 6 O, Li shares faces with 2 Eu, edges with 4 Eu, and corners with 2 Eu and 6 Ir. Through its 8 O, Eu shares faces with 1 Li and 1 Ir, edges with 2 Li, 4 Eu and 2 Ir, and corners with 1 Li, 6 Eu and 1 Ir. Through its 6 O, Ir shares faces with 2 Eu, edges with 4 Eu, and corners with 6 Li and 2 Eu.", "The relaxed crystal is itself among the listed phases, one from the Materials Project, and the Materials Project or the COD lists a sample in its space group.", "Its Eu has a moment of about 6 μB, which marks it as trivalent, or nearly so. The real trivalent ion has no moment in its ground state, since its orbital moment, which is left out here, cancels its spin. r²SCAN also puts its one empty majority-spin 4f level at or just above the Fermi level, which closes any real gap or makes it far too narrow.", "It has no gap, as the valence and conduction bands overlap, by at least 0.05 eV. r²SCAN puts europium's filled 4f states too high, which often closes a gap, and then makes its magnetic order unreliable. In that functional the crystal's electrons nearly fill whole bands, so the real one may well be a semiconductor."]}, "run_times": {"relaxation_and_ground_state": ["Our DFT code, r²SCAN single point (20 atoms, 36 k-points, spin-polarised): 38 s on 4 vCPUs (AMD EPYC).", "Our DFT code, r²SCAN single point, 25 runs (spin-polarised): from 12 s (20 atoms, 120 k-points, light settings) to 96 s (40 atoms, 189 k-points) on 16 vCPUs, summing to 13 min.", "Our DFT code, r²SCAN relaxation, 3 runs (spin-polarised): from 41 s (20 atoms, 168 k-points, 5 steps) to 78 s (40 atoms, 96 k-points, 6 steps) on 16 vCPUs (AMD EPYC), summing to 2.8 min.", "Our DFT code, r²SCAN single point with band energies, 3 runs (20 atoms, 378 k-points, spin-polarised): from 51 s (bands at 20 k-points) to 60 s (bands at 272 k-points) on 16 vCPUs (AMD EPYC), summing to 2.8 min.", "Our DFT code, r²SCAN single point with density of states (20 atoms, 72 k-points, 576-point k-mesh for the density of states, spin-polarised): 34 s on 16 vCPUs (AMD EPYC).", "Our DFT code, r²SCAN+SOC single point with density of states (20 atoms, 72 k-points, 576-point k-mesh for the density of states): 9.5 min on 16 vCPUs (AMD EPYC).", "Together these used 7.6 vCPU-hours."]}}